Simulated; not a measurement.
{"series": "dissociative adsorption, as the cover of the other sites changes (reaction: AsH₂C(CH₃)₃(g) → AsHC(CH₃)₃* + H*; crystal: Si; face: (001)-2×1; at the two atoms of one dimer (bare Si and bare Si))", "what_changes": "the cover of the other sites", "about": "These values are gathered from the members' own records, and the series may have further members that aren't given here. A pair of members is compared in the methods that have both. The methods disagree on it if two put it in opposite orders, each by more than any stated margin, and it's otherwise too close to tell if one is within that margin. Signs are counted likewise. A percentage is null where the mean size is within the margin. Agreement between methods doesn't show that they're right.", "quantities": [{"quantity": "the saddle's energy from the gas, in eV", "methods_and_checks": [{"for": ["H"], "about": "Plane-wave PAW DFT on slabs in the DFT code, with no zero-point terms. A learned potential proposed the structures, r²SCAN+rVV10 converged them, and any other method is a single point on those. This sort of step missed our check against measurements. Against 3 measured activation energies of hydrides' and HCl's sticking on Si(001) and Ge(001), with zero-point terms added and the lowest of our mechanisms for each, r²SCAN+rVV10 was off by 0.33 eV on average (98% of their mean size), and too low in each. On the same structures the error was 0.26 eV (77%) in HSE06-D3(BJ), 0.21 eV (62%) in rev-vdW-DF2, 0.19 eV (57%) in RPBE. An apparent activation energy of sticking is only a rough measure of the saddle's energy from the gas. RPBE has no dispersion term, so can put a state that dispersion binds, as it does a large adsorbed molecule, far too high. The methods' agreement is therefore also counted without it. A value “on a cluster” is a hybrid's on the slab, corrected to the named method on a cluster that is cut from it, and so isn't independent of that hybrid's."}, {"for": ["none"], "about": "Plane-wave PAW DFT on slabs in the DFT code, with no zero-point terms. A learned potential proposed the structures, r²SCAN+rVV10 converged them, and any other method is a single point on those. This sort of step missed our check against measurements. Against 3 measured activation energies of hydrides' and HCl's sticking on Si(001) and Ge(001), with zero-point terms added and the lowest of our mechanisms for each, r²SCAN+rVV10 was off by 0.33 eV on average (98% of their mean size), and too low in each. On the same structures the error was 0.26 eV (77%) in HSE06-D3(BJ), 0.21 eV (62%) in rev-vdW-DF2, 0.19 eV (57%) in RPBE. An apparent activation energy of sticking is only a rough measure of the saddle's energy from the gas. RPBE has no dispersion term, so can put a state that dispersion binds, as it does a large adsorbed molecule, far too high. The methods' agreement is therefore also counted without it."}], "members": [{"member": "H", "r²SCAN+rVV10": -0.85, "HSE06-D3(BJ)": -1.02, "rev-vdW-DF2": -0.74, "RPBE": 0.02, "ωB97M-V on a cluster": -0.64}, {"member": "none", "note": "Its own record lists a doubt.", "r²SCAN+rVV10": -0.95, "HSE06-D3(BJ)": -1.11, "rev-vdW-DF2": -0.79, "RPBE": -0.07}], "agreement": {"margin": 0.03, "all methods but RPBE and ωB97M-V on a cluster": {"on_each_member's_sign": {"agree": 2, "disagree": 0}, "on_each_pair's_order": {"agree": 1, "disagree": 0}}, "all methods": {"on_each_member's_sign": {"agree": 1, "disagree": 0, "too_close_to_tell": 1}, "on_each_pair's_order": {"agree": 1, "disagree": 0}}, "HSE06-D3(BJ) against r²SCAN+rVV10": {"on_each_member's_sign": {"agree": 2, "disagree": 0}, "on_each_pair's_order": {"agree": 1, "disagree": 0}, "mean_difference": -0.165, "mean_absolute_difference_as_percent_of_the_mean_size": 18.3, "mean_absolute_difference_in_changes_between_members_as_percent_of_their_mean_size": 10.0}, "rev-vdW-DF2 against r²SCAN+rVV10": {"on_each_member's_sign": {"agree": 2, "disagree": 0}, "on_each_pair's_order": {"agree": 1, "disagree": 0}, "mean_difference": 0.135, "mean_absolute_difference_as_percent_of_the_mean_size": 15.0, "mean_absolute_difference_in_changes_between_members_as_percent_of_their_mean_size": 50.0}, "RPBE against r²SCAN+rVV10": {"on_each_member's_sign": {"agree": 1, "disagree": 0, "too_close_to_tell": 1}, "on_each_pair's_order": {"agree": 1, "disagree": 0}, "mean_difference": 0.875, "mean_absolute_difference_as_percent_of_the_mean_size": 97.2, "mean_absolute_difference_in_changes_between_members_as_percent_of_their_mean_size": 10.0}}}, {"quantity": "the adsorption energy, in eV", "methods_and_checks": [{"for": ["H"], "about": "Plane-wave PAW DFT on slabs in the DFT code, with no zero-point terms. A learned potential proposed the structures, r²SCAN+rVV10 converged them, and any other method is a single point on those. This sort of step missed our check against measurements. Against 3 measured activation energies of hydrides' and HCl's sticking on Si(001) and Ge(001), with zero-point terms added and the lowest of our mechanisms for each, r²SCAN+rVV10 was off by 0.33 eV on average (98% of their mean size), and too low in each. On the same structures the error was 0.26 eV (77%) in HSE06-D3(BJ), 0.21 eV (62%) in rev-vdW-DF2, 0.19 eV (57%) in RPBE. An apparent activation energy of sticking is only a rough measure of the saddle's energy from the gas. RPBE has no dispersion term, so can put a state that dispersion binds, as it does a large adsorbed molecule, far too high. The methods' agreement is therefore also counted without it. A value “on a cluster” is a hybrid's on the slab, corrected to the named method on a cluster that is cut from it, and so isn't independent of that hybrid's."}, {"for": ["none"], "about": "Plane-wave PAW DFT on slabs in the DFT code, with no zero-point terms. A learned potential proposed the structures, r²SCAN+rVV10 converged them, and any other method is a single point on those. This sort of step missed our check against measurements. Against 3 measured activation energies of hydrides' and HCl's sticking on Si(001) and Ge(001), with zero-point terms added and the lowest of our mechanisms for each, r²SCAN+rVV10 was off by 0.33 eV on average (98% of their mean size), and too low in each. On the same structures the error was 0.26 eV (77%) in HSE06-D3(BJ), 0.21 eV (62%) in rev-vdW-DF2, 0.19 eV (57%) in RPBE. An apparent activation energy of sticking is only a rough measure of the saddle's energy from the gas. RPBE has no dispersion term, so can put a state that dispersion binds, as it does a large adsorbed molecule, far too high. The methods' agreement is therefore also counted without it."}], "members": [{"member": "H", "r²SCAN+rVV10": -1.28, "HSE06-D3(BJ)": -1.51, "rev-vdW-DF2": -1.13, "RPBE": -0.32, "ωB97M-V on a cluster": -1.35}, {"member": "none", "note": "Its own record lists a doubt.", "r²SCAN+rVV10": -1.6, "HSE06-D3(BJ)": -1.84, "rev-vdW-DF2": -1.4, "RPBE": -0.47}], "agreement": {"margin": 0.03, "all methods but RPBE and ωB97M-V on a cluster": {"on_each_member's_sign": {"agree": 2, "disagree": 0}, "on_each_pair's_order": {"agree": 1, "disagree": 0}}, "all methods": {"on_each_member's_sign": {"agree": 2, "disagree": 0}, "on_each_pair's_order": {"agree": 1, "disagree": 0}}, "HSE06-D3(BJ) against r²SCAN+rVV10": {"on_each_member's_sign": {"agree": 2, "disagree": 0}, "on_each_pair's_order": {"agree": 1, "disagree": 0}, "mean_difference": -0.235, "mean_absolute_difference_as_percent_of_the_mean_size": 16.3, "mean_absolute_difference_in_changes_between_members_as_percent_of_their_mean_size": 3.1}, "rev-vdW-DF2 against r²SCAN+rVV10": {"on_each_member's_sign": {"agree": 2, "disagree": 0}, "on_each_pair's_order": {"agree": 1, "disagree": 0}, "mean_difference": 0.175, "mean_absolute_difference_as_percent_of_the_mean_size": 12.2, "mean_absolute_difference_in_changes_between_members_as_percent_of_their_mean_size": 15.6}, "RPBE against r²SCAN+rVV10": {"on_each_member's_sign": {"agree": 2, "disagree": 0}, "on_each_pair's_order": {"agree": 1, "disagree": 0}, "mean_difference": 1.04, "mean_absolute_difference_as_percent_of_the_mean_size": 72.6, "mean_absolute_difference_in_changes_between_members_as_percent_of_their_mean_size": 53.1}}}, {"quantity": "the reaction energy, in eV", "methods_and_checks": [{"for": ["H"], "about": "Plane-wave PAW DFT on slabs in the DFT code, with no zero-point terms. A learned potential proposed the structures, r²SCAN+rVV10 converged them, and any other method is a single point on those. This sort of step missed our check against measurements. Against 3 measured activation energies of hydrides' and HCl's sticking on Si(001) and Ge(001), with zero-point terms added and the lowest of our mechanisms for each, r²SCAN+rVV10 was off by 0.33 eV on average (98% of their mean size), and too low in each. On the same structures the error was 0.26 eV (77%) in HSE06-D3(BJ), 0.21 eV (62%) in rev-vdW-DF2, 0.19 eV (57%) in RPBE. An apparent activation energy of sticking is only a rough measure of the saddle's energy from the gas. RPBE has no dispersion term, so can put a state that dispersion binds, as it does a large adsorbed molecule, far too high. The methods' agreement is therefore also counted without it. A value “on a cluster” is a hybrid's on the slab, corrected to the named method on a cluster that is cut from it, and so isn't independent of that hybrid's."}, {"for": ["none"], "about": "Plane-wave PAW DFT on slabs in the DFT code, with no zero-point terms. A learned potential proposed the structures, r²SCAN+rVV10 converged them, and any other method is a single point on those. This sort of step missed our check against measurements. Against 3 measured activation energies of hydrides' and HCl's sticking on Si(001) and Ge(001), with zero-point terms added and the lowest of our mechanisms for each, r²SCAN+rVV10 was off by 0.33 eV on average (98% of their mean size), and too low in each. On the same structures the error was 0.26 eV (77%) in HSE06-D3(BJ), 0.21 eV (62%) in rev-vdW-DF2, 0.19 eV (57%) in RPBE. An apparent activation energy of sticking is only a rough measure of the saddle's energy from the gas. RPBE has no dispersion term, so can put a state that dispersion binds, as it does a large adsorbed molecule, far too high. The methods' agreement is therefore also counted without it."}], "members": [{"member": "H", "r²SCAN+rVV10": -2.75, "HSE06-D3(BJ)": -2.88, "rev-vdW-DF2": -2.52, "RPBE": -1.62, "ωB97M-V on a cluster": -2.84}, {"member": "none", "note": "Its own record lists a doubt.", "r²SCAN+rVV10": -2.76, "HSE06-D3(BJ)": -2.88, "rev-vdW-DF2": -2.51, "RPBE": -1.58}], "agreement": {"margin": 0.03, "all methods but RPBE and ωB97M-V on a cluster": {"on_each_member's_sign": {"agree": 2, "disagree": 0}, "on_each_pair's_order": {"agree": 0, "disagree": 0, "too_close_to_tell": 1}}, "all methods": {"on_each_member's_sign": {"agree": 2, "disagree": 0}, "on_each_pair's_order": {"agree": 0, "disagree": 0, "too_close_to_tell": 1}}, "HSE06-D3(BJ) against r²SCAN+rVV10": {"on_each_member's_sign": {"agree": 2, "disagree": 0}, "on_each_pair's_order": {"agree": 0, "disagree": 0, "too_close_to_tell": 1}, "mean_difference": -0.125, "mean_absolute_difference_as_percent_of_the_mean_size": 4.5, "mean_absolute_difference_in_changes_between_members_as_percent_of_their_mean_size": null}, "rev-vdW-DF2 against r²SCAN+rVV10": {"on_each_member's_sign": {"agree": 2, "disagree": 0}, "on_each_pair's_order": {"agree": 0, "disagree": 0, "too_close_to_tell": 1}, "mean_difference": 0.24, "mean_absolute_difference_as_percent_of_the_mean_size": 8.7, "mean_absolute_difference_in_changes_between_members_as_percent_of_their_mean_size": null}, "RPBE against r²SCAN+rVV10": {"on_each_member's_sign": {"agree": 2, "disagree": 0}, "on_each_pair's_order": {"agree": 0, "disagree": 0, "too_close_to_tell": 1}, "mean_difference": 1.15, "mean_absolute_difference_as_percent_of_the_mean_size": 41.9, "mean_absolute_difference_in_changes_between_members_as_percent_of_their_mean_size": null}}}]}